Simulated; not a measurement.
{"formula": "Ag2Zn3F8", "space_group": "C2/m", "property": "large polarons", "method": {"name": "r²SCAN, by Fröhlich's model and Feynman's solution of it, from the band masses, the Born charges and the vibrations at Γ", "program": "dft", "known_error": "In our tests on six simple semiconductors and halides, the electrons' coupling lay within 20% of the value that follows from measurements in five (listed by Devreese, arXiv:cond-mat/0004497) and was half of it in CuCl (whose measured phonon we took from memory), and holes, edges of d or f bands and compounds of Pb, Bi or Po weren't tested."}, "notes": ["Masses are in electron masses, at the polar phonons' energy from each band edge, and α is the Fröhlich coupling. The model leaves out short-range forces, which can trap a carrier whatever its α.", "Here k is in the reciprocal vectors of the cell that is given.", "The remaining notes are on the crystal's structure and ground state.", "r²SCAN puts Cu's and Ag's filled d levels too high, so such a compound's gap is typically 1 to 2 eV too narrow, and can close."], "caution": "Some of these results are doubtful; see the notes after them.", "values": {"electron_frohlich_coupling": 3.52, "electron_polaron_binding_meV": 142, "electron_polaron_mass_m_e": 1.1, "hole_frohlich_coupling": null, "hole_polaron_binding_meV": null, "hole_polaron_mass_m_e": null, "mean_longitudinal_polar_phonon_meV": 38}, "structure": {"cell": {"a": 10.942, "b": 6.244, "c": 5.277, "beta": 92.03}, "sites": [["Ag", "4i", 0.2786, 0, 0.9839], ["Zn", "2a", 0, 0, 0], ["Zn", "4h", 0, 0.2585, 0.5], ["F", "4i", 0.0974, 0, 0.6749], ["F", "4i", 0.3969, 0, 0.3633], ["F", "8j", 0.0988, 0.223, 0.1886]], "relaxed_in": "r²SCAN", "starting_structure": "a calculated one from the Alexandria database"}, "ground_state": {"method": "r²SCAN", "program": "dft", "energy_above_hull_meV_per_atom": 57, "magnetic_order": "none"}, "notes_on_the_results": {"notes": ["ε∞ is 2.58 and ε₀ is 7.52, and 1/ε∞ − 1/ε₀, as a mean over directions, is 0.255. The longitudinal polar modes that screen most lie between 13 and 56 meV. One mean stands for them only roughly.", "Electrons, at Γ: the conductivity mass is 0.50, and α uses ⟨√m⟩² = 0.50. Summed over the polar modes, α is 3.52, and with a mean phonon of 38 meV the length √(ħ/2mω) is 14.2 Å. The polaron is bound by 142 meV, and its mass is 1.1.", "Holes, at Γ: the conductivity mass is 4.3, and α uses ⟨√m⟩² = 7.4. Summed over the polar modes, α is 13.76, and with a mean phonon of 38 meV the length √(ħ/2mω) is 3.7 Å. The polaron is bound by 871 meV, and its mass is 12000. With the band's anisotropy, the coupling is taken to add to the polaron's mass as α = 20.11 would in a round band. By direction and band, the masses run from about 1.8 to 34 or more, so one mass stands for them only roughly. The polaron's binding and mass are unsure, since so strongly coupled a carrier may well trap itself and hop, which a large polaron's model doesn't describe. None of these numbers for the holes counts as a value, since in r²SCAN another valley at the zone-boundary point k = (1, 0, −0.5), or a flat stretch of the band, lies within 0.05 eV of their edge, and the model leaves that out."]}, "run_times": {"this_property": ["r²SCAN DFPT Γ-point phonons, permittivity and Born charges with their ground state (13 atoms, 90 k-points, further k-points of its own for the field's response): 63 s on 16 vCPUs (Intel Xeon).", "r²SCAN single point with band energies (13 atoms, 50 k-points, bands at 105 k-points): 9 s on 16 vCPUs (Intel Xeon).", "r²SCAN single point with band energies, 2 runs (13 atoms, 50 k-points, bands at 5 k-points): 12 s each on 4 vCPUs (Intel Xeon).", "Together these used 21 vCPU-minutes."]}}